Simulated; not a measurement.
{"formula": "BaLa2O4", "space_group": "Pnma", "property": "point defect", "of": {"defect": "interstitial La"}, "method": {"name": "HSE06 supercell at one k-point, with the atoms held where r²SCAN left them after a search in PBEsol, and corrected for its size", "program": "VASP 6.6.1, with our DFT code for the band gap and the permittivities, and pydefect 0.10.1 for the correction", "known_error": "This sort of defect wasn't checked systematically, but donors' levels deeper than 0.1 eV were 0.3 eV from measured ones on average, and anion vacancies' 0.5 eV."}, "notes": ["Charges from +3 to −1 were calculated, in a supercell of 84 atoms whose images lie 10.7 Å apart. There, at one mean-value k-point, away from Γ, VASP relaxed 13 defect structures with PBEsol, and then, with r²SCAN, the best at each charge that the defect held. A relaxation stops, often at its first step in the second functional, once it is predicted to gain under 4 meV more in the first or 8 meV in the second, and that gain is counted. One that runs out of steps may have up to 50 meV left. The size correction (after Kumagai and Oba) uses a static permittivity of 24 to 32 by axis.", "Only its likeliest places were calculated, so a lower one may have been missed. Only the nearest neighbours are listed, so longer bonds may be left out.", "The remaining notes are on the crystal's structure and ground state.", "The gap in r²SCAN is typically 20 to 30% too narrow, by our tests."], "caution": "Some of these results are doubtful; see the notes after them.", "structure": {"cell": {"a": 10.715, "b": 3.703, "c": 12.652}, "sites": [["Ba", "4c", 0.2508, 0.25, 0.1456], ["La", "4c", 0.0733, 0.25, 0.8851], ["La", "4c", 0.0844, 0.25, 0.3886], ["O", "4c", 0.0684, 0.25, 0.5778], ["O", "4c", 0.2852, 0.25, 0.8219], ["O", "4c", 0.3726, 0.25, 0.5164], ["O", "4c", 0.4915, 0.25, 0.2837]], "relaxed_in": "r²SCAN", "starting_structure": "a calculated one from the Materials Project"}, "values": {"host_band_gap_eV": 4.55, "stable_charges": null, "transition_levels": [{"charges": "+3/+1", "above_valence_band_eV": null, "below_conduction_band_eV": null}, {"charges": "+1/-1", "above_valence_band_eV": null, "below_conduction_band_eV": null}]}, "ground_state": {"method": "r²SCAN", "program": "our DFT code", "energy_above_hull_meV_per_atom": 0, "magnetic_order": "none"}, "notes_on_the_results": {"notes": ["VASP then ran HSE06 on five of the defect's structures and on the perfect cell, with the atoms held. Those are the states that were stable in r²SCAN or might become so, and the hybrid hasn't tested any other charge. The valence-band top is the perfect cell's highest level, moved by r²SCAN's step from its k-point to the true top, and the gap of 4.5 eV is HSE06's by our DFT code.", "The study in r²SCAN has these doubts. At a charge of +2 the electron settles on La, whose empty 4f levels r²SCAN puts too low, so that charge's energy and levels aren't settled. Whether a charge more negative than +2 is stable isn't known, since that turns on an energy that this method can't give. The hybrid ran only on its structures, so a level beside a charge of +2 isn't settled here either.", "As the Fermi level rises through the gap, the defect's charge seems to go from +3 to +1, then −1. (+3/+1) isn't settled: at a charge of +2, the study in r²SCAN, with self-interaction taken out, traps its electron, and the hybrid binds it less than that study does, and by under 0.6 eV if at all, on a structure from that study. Whatever that state's energy, the charges +3 and +1 cross 4.07 eV above the valence-band top and 0.47 eV below the conduction-band bottom. The charge of +1 may not be stable at all, since the state at a charge of +2 may lie lower. (+1/−1) isn't settled: at a charge of 0, its electron might trap itself in so polar a crystal, and no distortion that would trap it was calculated. Whatever that state's energy, the charges +1 and −1 cross 4.47 eV above the valence-band top and 0.08 eV below the conduction-band bottom, so the donor level is at least that deep. The charge of −1 may not be stable at all, since the state at a charge of 0 may lie lower.", "Counting from the valence-band top, the study from r²SCAN's energies, in the same gap, has (+3/+2) at 3.78 eV; (+2/+1) unsettled at 4.32 eV; (+1/−1) unsettled at 4.42 eV. That study's energy at a charge of +2 isn't plain r²SCAN's, whose self-interaction tends to spread a carrier. The trapped electron's energy is taken from its orbital, as calculated in the same structure without that carrier. Not all of that study's levels are settled.", "At a charge of +3, it has 5 O at 2.18 to 2.61 Å, and one La atom has moved 1.0 Å away from it. At a charge of +1, it has 4 O at 2.21 to 2.28 Å, and 2 La atoms have moved 0.8 Å away from it. At a charge of −1, it has 5 O at 2.36 to 2.76 Å and 1 Ba at 2.72 Å, and one O atom has moved 1.2 Å away from it.", "With self-interaction taken out, the study in r²SCAN traps an electron 0.77 eV from the conduction-band bottom, at a charge of +2. Methods can differ by half an eV or more on such a carrier, even on one structure.", "Where La has a partly filled d or f shell, its levels are less sure, since its structures and spins are r²SCAN's, and a hybrid too can misplace such a shell. Much of the conduction-band bottom lies on La, whose 4f levels r²SCAN misplaces, so the defect's levels are less sure than usual.", "These further numbers aren't settled. A state at a charge of +2 isn't counted, since a carrier is bound less than in r²SCAN with its self-interaction taken out. If it is counted, then by HSE06's own states, at +3, +2, +1 and −1, the metastable (+3/+2) lies 0.41 eV below the conduction-band bottom.", "HSE06 often makes so wide a gap too narrow, by a few tenths of an eV or, in the widest, by over 2 eV, so levels may lie further from one edge or both than is given, and one just inside the true gap may be missed.", "The remaining notes are on the crystal's structure and ground state.", "Learned potentials relaxed some other structures of this formula and put them higher, and DFT didn't calculate them, so one may still be lower."]}, "run_times": {"this_property": ["Our DFT code, r²SCAN single point (28 atoms, 20 k-points): 31 s on 4 vCPUs (AMD EPYC).", "Our DFT code, HSE06 single point with band energies (28 atoms, 12 k-points, bands at 2 k-points): 4.3 min on 16 vCPUs (AMD EPYC).", "Our DFT code, r²SCAN single point with band energies (28 atoms, 48 k-points, bands at 4 k-points): 13 s on 16 vCPUs (AMD EPYC).", "Our DFT code, r²SCAN DFPT Γ-point phonons, permittivity and Born charges with their ground state (28 atoms, 20 k-points, further k-points of its own for the field's response): 88 s on 16 vCPUs (AMD EPYC).", "pydefect, finite-size charge corrections, 28 runs: 2 to 6 s each on 4 vCPUs, summing to 86 s.", "Its runs, timed or not, include those on the perfect crystal, and the semilocal search for the defect's structures."]}}